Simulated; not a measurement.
{"formula": "MoSeS", "space_group": "P-6m2", "property": "Bader charges", "method": {"name": "r²SCAN+rVV10, with Bader's analysis of the density", "program": "our DFT code", "known_error": "In our tests on over 100 crystals, our DFT code's and VASP's mean charges of an element differed by 0.01 e in the median, and by about 0.3 e at most, in perchlorates, where our DFT code's match a calculation with all the electrons."}, "notes": ["Sites are numbered by element in the order of the structure's list, and are given only where an element's atoms differ by 0.05 e or more.", "A Bader charge is not an oxidation state: in a salt it's usually smaller, and in an alloy it also counts how the atoms share the space.", "Our own script averages the atoms' charges, and gives any maximum of the density on a bond between two like atoms of a non-metal or metalloid to those atoms."], "caution": "The crystal's structure or ground state is in some doubt; see the notes after the results.", "structure": {"cell": {"a": 3.237, "c": 12.767}, "sites": [["Mo", "1a", 0, 0, 0], ["Mo", "1d", "1/3", "2/3", 0.5], ["Se", "2g", 0, 0, 0.3683], ["S", "2h", "1/3", "2/3", 0.1203]], "relaxed_in": "r²SCAN+rVV10", "starting_structure": "a calculated one from the Materials Project"}, "values": {"mean_charges_e": {"Mo": 1.18, "Se": -0.51, "S": -0.67}, "charges_of_unlike_sites_e": {"Mo1": 1.33, "Mo2": 1.03}, "mean_basin_volumes_Å3": {"Mo": 13.1, "Se": 23.3, "S": 21.6}}, "ground_state": {"method": "r²SCAN+rVV10", "program": "our DFT code", "energy_above_hull_meV_per_atom": 13, "magnetic_order": "none"}, "notes_on_the_results": {"notes": ["The remaining notes are on the crystal's structure and ground state.", "The crystal's relaxation moved far from the starting structure.", "The crystal's relaxation began in space group Amm2 with 6 atoms in the primitive cell, and ended within 0.03 Å of the higher symmetry of space group P-6m2.", "At its size, the gap in r²SCAN+rVV10 is typically 20 to 40% too narrow, by our tests, and can be under half the real one."]}, "run_times": {"this_property": ["Our DFT code, r²SCAN+rVV10 single point with Bader charges (6 atoms, 432 k-points): 13 s on 4 vCPUs (AMD EPYC)."]}}